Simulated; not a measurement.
{"formula": "VF4", "space_group": "I4/mmm", "property": "relaxed structure and formation energy", "method": {"name": "r²SCAN+U+rVV10 (U = 1 eV on V)", "program": "dft", "known_error": "On oxides and halides with a U in our tests, it missed measured formation enthalpies by 0.03 eV per atom and volumes by 2% on average; but in 131 F-rich crystals, r²SCAN+rVV10, mostly without a U, made every volume smaller than the measured one, by 6% on average. Its competing phases and elements may have used any of our builds. Put on one zero, their energies agreed within 0.13 meV per atom in nine of ten, but about one magnetic run in fifty ended in another state."}, "notes": ["The hull is built from a list of measured and predicted phases of these elements, in the same method. Most of those were relaxed by a learned potential and then loosely by DFT, which in a few left the potential's cell as it was.", "The energies of the metals with a U, and of O₂, F₂ and Cl₂, each have a shift that is fitted to measured formation enthalpies.", "In our tests on fluorides of Cr and Co, the method favoured the metal's higher valence by about 0.2 eV per metal atom, which bears on the energy above the hull.", "A label such as F1 counts that element's sites, in the structure's order.", "The formation energy is relative to V's fitted energy and F₂'s fitted energy.", "Its gap is called direct or indirect in the zone of the magnetic cell, which is twice as large as the crystal's primitive cell and folds its bands.", "In our tests on five chlorides and bromides, the gap in r²SCAN with a U was up to 1.5 eV too narrow. We have tested no fluoride, whose gap may be several eV too narrow.", "r²SCAN+U+rVV10 can choose the wrong magnetic order, or give one to a crystal that really has none.", "A U can give moments to a compound with one d electron that really has none, as it does the metal SrVO₃, and VO₂, whose ions really pair."], "caution": "Some of these results are doubtful; see the notes after them.", "structure": {"cell": {"a": 3.835, "c": 7.966}, "sites": [["V", "2a", 0, 0, 0], ["F", "4c", 0, 0.5, 0], ["F", "4e", 0, 0, 0.2174]], "relaxed_in": "r²SCAN+U+rVV10 (U = 1 eV on V)", "before_relaxation": {"source": "a calculated one from the Open Quantum Materials Database", "space_group": "I4/mmm", "cell": {"a": 3.788, "c": 7.355}, "sites": [["V", "2a", 0, 0, 0], ["F", "4c", 0, 0.5, 0], ["F", "4e", 0, 0, 0.2376]]}}, "values": {"formation_energy_eV_per_atom": -2.98, "energy_above_hull_meV_per_atom": 0, "band_gap_eV": 1.92, "gap_is_direct": false, "least_direct_gap_eV": 1.96, "density_g_per_cm3": 3.6, "volume_Å3_per_atom": 11.71, "magnetic_order": "antiferromagnetic", "kind_of_order_is_decided_in_this_method": true, "net_moment_μB_per_formula_unit": 0.0, "dimensions_of_bonding": 2, "is_polar": false, "nearest_neighbours_Å": {"V–F": 1.73}, "neighbours": {"V": "6 F (2 at 1.73 and 4 at 1.92 Å) [VF₆ octahedron, uneven bonds]", "F1": "2 V at 1.92 Å (180° apart)", "F2": "1 V at 1.73 Å"}, "shortest_distances_of_other_pairs_Å": {"V–V": 3.83}, "lowest_mixture_of_other_formulas": [{"formula": "V2F7", "space_group": "Imma", "share_of_atoms": 0.6, "formation_energy_eV_per_atom": -3.058, "structure_is_from": "the Materials Project"}, {"formula": "VF5", "space_group": "Pnma", "share_of_atoms": 0.4, "formation_energy_eV_per_atom": -2.775, "structure_is_from": "the Materials Project"}], "energy_above_that_mixture_meV_per_atom": -35}, "measured": ["Measured on VF4 (hexagonal): density 3150 kg/m³.", "Measured on VF4 (P21/m): density 3.15 g/cm³.", "Measured on VF4 (hexagonal): formation enthalpy -1403.3 kJ/mol (298 K).", "Measured on VF4 (P21/c): volume 12.83 Å³/atom (diffraction)."], "notes_on_the_results": {"notes": ["DFT reaches this structure both by itself and after a learned potential has taken the relaxation's first steps. No distortion of lower symmetry was looked for, except any that an order of spins or orbitals brings, so the crystal may be unstable against one.", "Through its 6 F, V shares corners with 4 V (V–F–V 180°).", "The strongest bonds, judged by their lengths, form layers, and the shortest contact between those is F–F at 2.76 Å.", "Another structure of this formula, a measured one (COD 1539645) in space group P2_1/c, lies 2 meV per atom below the crystal, which counts as a tie, and its volume is about 3% larger.", "Occupations of the d shells' natural orbitals, out of 1 for each spin, with U = 1 eV on V: V, majority 0.98, 0.32, 0.23 × 2, 0.20 and minority 0.28, 0.20, 0.19 × 2, 0.11.", "The electrons with a U may settle in several states, and this is the lowest that a search found in this cell."]}, "run_times": {"relaxation_and_ground_state": ["The learned potential PET-OMat, first guess at the structure, which DFT may not use (5 atoms): 9 s on 4 vCPUs (AMD EPYC).", "r²SCAN+U+rVV10 single point, 16 runs: from 5 s (5 atoms, 147 k-points, spin-polarised) to 18 s (10 atoms, 288 k-points, spin-polarised, light settings) on 4 vCPUs (AMD EPYC), summing to 2.3 min.", "r²SCAN+U+rVV10 single point (10 atoms, 288 k-points, spin-polarised, light settings): 7 s on 16 vCPUs (AMD EPYC).", "r²SCAN+U+rVV10 search for the lowest filling of the orbitals, 3 runs (spin-polarised, light settings): from 5 s (5 atoms, 32 k-points) to 10 s (10 atoms, 3×3×3 k-mesh) on 4 vCPUs (AMD EPYC), summing to 22 s.", "r²SCAN+U+rVV10 relaxation, 4 runs (5 atoms, spin-polarised): from 7 s (5×5×5 k-mesh, 2 steps) to 27 s (147 k-points, 9 steps) on 4 vCPUs (AMD EPYC), summing to 61 s.", "r²SCAN+U+rVV10 relaxation, 4 runs (spin-polarised): from 6 s (10 atoms, 72 k-points, 2 steps) to 16 s (10 atoms, 300 k-points, 7 steps) on 16 vCPUs (AMD EPYC), summing to 39 s.", "r²SCAN+U+rVV10 single point with band energies, 3 runs (10 atoms, 300 k-points, spin-polarised): from 7 s (bands at 16 k-points) to 10 s (bands at 97 k-points) on 16 vCPUs (AMD EPYC), summing to 24 s.", "Together these used 34 vCPU-minutes."]}}